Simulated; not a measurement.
{"formula": "La2YMgO", "space_group": "P4/mmm", "property": "optical response and colour of a metal", "method": {"name": "r²SCAN+rVV10", "program": "dft", "known_error": "In our tests on 21 metals, its reflectance near 633 nm missed the measured one by 4 percentage points in the median, but by 19 to 28 in copper, TiN and AuAl₂, and in an earlier test by 38 in VN."}, "notes": ["The spectrum is that of independent particles, without local fields or spin–orbit coupling. The free electrons' damping isn't calculated, but taken as 0.1 eV. The transitions between bands are smeared by 0.1 eV, and their lifetimes, which would smooth peaks and dips, are left out.", "A reflectance is a flat surface's at normal incidence, and the colour is that of its mirror reflection in daylight. They and ε are means over polarisations. The film is free-standing and has that mean ε, and the sunlight is AM1.5G. The sphere is far smaller than the wavelength, and a value for a range is a mean over photon energy.", "r²SCAN+rVV10 misplaces the f levels of La, so the transitions from or to them are unreliable.", "The lowest plasmon is taken as the first energy at which ε₁ rises through zero with an ε₂ under 2, or under 5 if that zero is sharp. The strongest peak of energy loss can lie far higher."], "values": {"unscreened_plasma_energy_of_free_electrons_eV": 3.99, "polarisation_of_plasmon_and_onset": "none, as they are those of the mean ε", "lowest_plasmon_eV": 7.88, "interband_onset_eV": null, "reflectance_percent": {"450 nm": 55, "550 nm": 64, "633 nm": 62, "650 nm": 62}, "permittivity_at_633_nm": {"ε1": -7.4, "ε2": 22}, "interband_ε2": {"0.5 eV": 34, "0.75 eV": 26, "1 eV": 21, "1.25 eV": 23, "1.5 eV": 21, "2 eV": 21, "3 eV": 6.6, "5 eV": 3.4}, "plasmonic_quality_−ε1/ε2_at_633_nm": 0.34, "colour_CIELAB": {"L*": 84, "a*": -4, "b*": 6, "C*": 8}, "sunlight_absorbed_by_an_opaque_piece_percent": 40, "daylight_through_a_10_nm_film_percent": 27, "width_of_hyperbolic_range_eV": 0.0, "absorption_of_a_small_sphere_in_water_um2_per_um3": {"400 to 700 nm": 24, "700 to 1350 nm": 6.1}, "mean_interband_ε2_from_800_to_2500_nm": 24}, "structure": {"cell": {"a": 5.172, "c": 4.721}, "sites": [["La", "2e", 0, 0.5, 0.5], ["Y", "1a", 0, 0, 0], ["Mg", "1c", 0.5, 0.5, 0], ["O", "1b", 0, 0, 0.5]], "relaxed_in": "r²SCAN+rVV10", "starting_structure": "a calculated one from the Alexandria database"}, "ground_state": {"method": "r²SCAN+rVV10", "program": "dft", "energy_above_hull_meV_per_atom": 38, "magnetic_order": "none"}, "notes_on_the_results": {"notes": ["The mean ε₁ first rises through zero at 1.13 eV, but with an ε₂ of 23 that is too damped to count as a plasmon. The lowest zero that is sharp, or has little loss, is the plasmon at 7.88 eV. By axis, the lowest plasmons are: 7.48 eV (a zero at 1.55 eV is too damped) across c and none under 8 eV (a zero at 1.06 eV is too damped) along c.", "Up to 8 eV, the mean ε₂ of the transitions between bands has a local peak of 6.6 at 3.9 eV. It is already over 1 at 0.3 eV, the lowest energy that is looked at, so no onset is given. A clear window, in which it stays under 1 just above the plasmon, is looked for only where the plasmon lies under 5 eV.", "At 633 nm, depending on the polarisation, it reflects 61% across c and 65% along c, a contrast of 4 points.", "Between 0.5 and 5 eV, a small sphere of it in water absorbs with its most prominent peak at 3.25 eV, where its cross-section for each volume is 68 μm² per μm³ and ε is −3.2 + 5.0i for the polarisation that absorbs most. By 5 eV that cross-section has risen further, to 116. The sphere's plasmon needs ε₁ near −3.5 and a small ε₂.", "From 7.49 eV to 8 eV, the highest that is looked at, ε₁ is negative for one polarisation and positive for another, and that is the widest of several such stretches. But to count as hyperbolic it has to be larger in size than ε₂ in both, and no such range is 0.05 eV wide. Within that stretch it comes nearest at 7.99 eV, where ε is 0.94 + 2.1i across c and −1.0 + 1.3i along c."]}, "run_times": {"this_property": ["r²SCAN+rVV10 single point with independent-particle optics (5 atoms, 432 k-points, 91 bands, k·p interpolation between the k-points): 49 s on 4 vCPUs (AMD EPYC)."]}}